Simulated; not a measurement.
{"material": "amorphous B₀.₉Al₀.₁O₁.₅ on monolayer MoS₂", "family": "amorphous insulators on monolayer channels", "design": {"channel": "MoS2", "host": "B", "guest": "Al", "share": 0.1, "nitrogen": 0}, "what": "one periodic stack of amorphous B₀.₉Al₀.₁O₁.₅ and monolayer MoS₂, with two interfaces", "formula": "Al6Mo12B52H8O91S24", "method": "A stack is periodic, with one perfect trigonal prismatic sheet of 12 formula units between the two faces of a film of the insulator. The film was melted and quenched alone by the learned potential PET-MAD, with every mass set to 25 u, and four hydrogens on each face, which extra anions balance (two H₂O in an oxide). Restraints kept it within 21 Å, the anions apart, and each hydrogen on an anion near its face. That potential, with D3's dispersion, laid the sheet on the film and set the stack's height. Then r²SCAN+rVV10 relaxed its atoms for up to about eight steps at Γ, and r²SCAN at one other k-point lined up the sheet and the film's middle by the potentials at their atoms. The insulator's edges are medians over 6 cells of the glass alone, which PET-MAD quenched and r²SCAN relaxed. They are from PBE0 with 1/ε∞ of exact exchange, in one snapshot of PET-MAD's zero-point and 300 K vibrations. The sheet is cut from the 2H crystal, as r²SCAN+rVV10 relaxes that. Its edges are the free sheet's in HSE06, each moved as spin–orbit coupling moves r²SCAN's. The code is our DFT code, but for the crystal, the spin–orbit shifts and the glass's ε∞, which are VASP's.", "check_against_measurements": {"summary": "This method failed its check, against 20 barriers for holes by photoemission on MoS₂ and WS₂ of one or more layers. A change of insulator was 1.31 eV off (root mean square), where 0.5 was allowed and predicting no change gives 1.28. The values were 1.0 eV off, and the worst, one each of TiO₂ and ZnO, 2.5 eV. Three changes of channel on silica were 0.95 eV off, against 0.57. Six conduction edges by internal photoemission were from 0.4 eV too low to 1.4 eV too high. These figures are from before hydrogen was tethered to the anions in the melt. The channel's gap, which the barrier for electrons subtracts, is unchecked, as are the density, the permittivity and the bonds.", "properties": {}}, "caveats": ["The barriers rest on the dipoles of the film's faces, which the potential and the assumed amount of hydrogen set, and the standard errors leave that out. The potential feels no long-range field, and nothing keeps a film unpolarised. So a stack's barriers are for the film's middle, between faces whose own can differ by 2 eV. An insulator that is grown on a sheet may meet it quite differently, and its screening of the sheet's gap isn't included.", "A stack has a gap if r²SCAN gives it over 0.3 eV at its one k-point. The others are averaged in, and the mean is unsound if they are the majority.", "By our own rule, a cell is partly crystallised if its cations' strongest Bragg peak is over half a perfect crystal's. Glassy ones have 0.15 to 0.4 of it, and some lie between.", "The hybrid's gaps of these glasses can miss those of real films by about 2 eV either way. Silica's is 9.9 eV against a measured 8.9 (Afanas'ev and Stesmans, 2000).", "The quick quench leaves defects in some films, such as molecules of water, or silicon with under four anions."], "this_stack": {"electron_barrier_ev": 3.261, "hole_barrier_ev": 4.679, "r2scan_gap_at_one_k_point_ev": 2.131}, "mean_of_all_stacks": {"electron_barrier_ev": 3.479, "hole_barrier_ev": 4.465, "percent_with_a_gap": 100.0}, "partly_crystallised": false, "strongest_bragg_peak_of_the_cations": 0.176, "closest_pair_across_without_hydrogen": {"atoms": "S–O", "angstrom": 3.02}, "hydrogens_on_no_anion": 0, "oxygens_with_two_or_more_hydrogens": 0, "quench_ps": 15.0, "structure_from_learned_potential": {"lattice_angstrom": [[11.0, 0.0, 0.0], [-5.5, 9.526, 0.0], [0.0, 0.0, 28.252]], "sites_fractional": [["Mo", 0.1507, 0.6583, 0.0582], ["S", 0.8187, 0.3255, 0.0039], ["S", 0.8189, 0.3257, 0.1137], ["Mo", 0.3186, 0.9935, 0.0583], ["S", 0.9843, 0.6591, 0.0038], ["S", 0.9856, 0.6599, 0.1138], ["Mo", 0.1516, 0.1597, 0.0584], ["S", 0.8188, 0.8263, 0.0034], ["S", 0.8186, 0.8265, 0.1134], ["Mo", 0.3188, 0.4934, 0.058], ["S", 0.985, 0.1594, 0.0033], ["S", 0.9851, 0.1594, 0.1136], ["Mo", 0.486, 0.8262, 0.058], ["S", 0.1514, 0.4923, 0.0032], ["S", 0.1522, 0.4927, 0.1132], ["Mo", 0.4855, 0.3263, 0.0586], ["S", 0.1515, 0.9925, 0.0033], ["S", 0.1512, 0.9927, 0.113], ["Mo", 0.6523, 0.6601, 0.0584], ["S", 0.3191, 0.3266, 0.0033], ["S", 0.3185, 0.3274, 0.1133], ["Mo", 0.8188, 0.9926, 0.0584], ["S", 0.4861, 0.6597, 0.0031], ["S", 0.4851, 0.6597, 0.1131], ["Mo", 0.6522, 0.1591, 0.0586], ["S", 0.3181, 0.8266, 0.0035], ["S", 0.3178, 0.8258, 0.1124], ["Mo", 0.8189, 0.4926, 0.0588], ["S", 0.4861, 0.16, 0.0034], ["S", 0.4854, 0.1596, 0.1135], ["Mo", 0.9845, 0.8255, 0.0585], ["S", 0.6526, 0.4933, 0.0036], ["S", 0.652, 0.4936, 0.1137], ["Mo", 0.9853, 0.3256, 0.0585], ["S", 0.6528, 0.9934, 0.0033], ["S", 0.6521, 0.9927, 0.1134], ["O", 0.3401, 0.9715, 0.5574], ["B", 0.3132, 0.5948, 0.465], ["B", 0.5216, 0.3124, 0.5976], ["O", 0.894, 0.8943, 0.2293], ["O", 0.5999, 0.6074, 0.4564], ["B", 0.8394, 0.1808, 0.344], ["O", 0.5938, 0.0189, 0.4465], ["O", 0.3379, 0.7824, 0.5946], ["O", 0.0128, 0.0983, 0.386], ["O", 0.5833, 0.6308, 0.7593], ["O", 0.9986, 0.8159, 0.5283], ["O", 0.5169, 0.9603, 0.8684], ["B", 0.3861, 0.0787, 0.6759], ["B", 0.6282, 0.294, 0.4062], ["B", 0.7464, 0.3286, 0.8761], ["B", 0.6281, 0.1358, 0.4701], ["O", 0.2508, 0.0858, 0.5115], ["O", 0.353, 0.7354, 0.8988], ["B", 0.8004, 0.1739, 0.6957], ["B", 0.8219, 0.0525, 0.7671], ["O", 0.8633, 0.6132, 0.8408], ["O", 0.699, 0.5836, 0.6503], ["B", 0.1201, 0.5825, 0.2608], ["O", 0.8972, 0.988, 0.7582], ["O", 0.9434, 0.2695, 0.6921], ["B", 0.3743, 0.7976, 0.3292], ["O", 0.3508, 0.4932, 0.4655], ["B", 0.9148, 0.6882, 0.7999], ["B", 0.4709, 0.531, 0.4393], ["O", 0.0402, 0.1186, 0.6929], ["O", 0.5149, 0.2005, 0.3783], ["O", 0.9831, 0.4699, 0.4292], ["O", 0.9476, 0.8235, 0.615], ["O", 0.2768, 0.8914, 0.8724], ["O", 0.4199, 0.9036, 0.2189], ["O", 0.8718, 0.8283, 0.4629], ["O", 0.4404, 0.1272, 0.721], ["Al", 0.072, 0.5967, 0.6855], ["O", 0.4725, 0.073, 0.6423], ["O", 0.1817, 0.5613, 0.4817], ["B", 0.7869, 0.5434, 0.3658], ["B", 0.9789, 0.3597, 0.4057], ["O", 0.5855, 0.7719, 0.585], ["O", 0.1188, 0.7729, 0.7052], ["O", 0.0181, 0.641, 0.4845], ["B", 0.6554, 0.0541, 0.5485], ["B", 0.6873, 0.8481, 0.5522], ["B", 0.9824, 0.7493, 0.579], ["O", 0.9112, 0.2078, 0.3029], ["Al", 0.5203, 0.8652, 0.4161], ["O", 0.8132, 0.0902, 0.8129], ["B", 0.4697, 0.5755, 0.7296], ["O", 0.4633, 0.755, 0.6561], ["B", 0.9519, 0.8147, 0.242], ["O", 0.698, 0.9636, 0.5312], ["B", 0.3826, 0.8615, 0.8802], ["B", 0.5677, 0.2182, 0.8174], ["O", 0.6404, 0.1425, 0.5194], ["O", 0.7327, 0.0459, 0.3537], ["O", 0.0877, 0.3326, 0.4104], ["O", 0.0793, 0.8465, 0.223], ["O", 0.8076, 0.6694, 0.3787], ["O", 0.6082, 0.2712, 0.8621], ["O", 0.8525, 0.9193, 0.3383], ["B", 0.91, 0.6012, 0.2869], ["O", 0.8215, 0.2643, 0.864], ["O", 0.992, 0.5692, 0.2581], ["Al", 0.0975, 0.8817, 0.6561], ["O", 0.4552, 0.4993, 0.3908], ["O", 0.4774, 0.3824, 0.6281], ["Al", 0.7382, 0.7267, 0.4219], ["O", 0.6542, 0.4585, 0.7609], ["O", 0.3732, 0.6696, 0.3246], ["B", 0.053, 0.2474, 0.6998], ["O", 0.7012, 0.4274, 0.3913], ["O", 0.6693, 0.8375, 0.3957], ["O", 0.6741, 0.264, 0.7835], ["O", 0.2873, 0.4254, 0.3271], ["O", 0.4741, 0.5221, 0.6871], ["O", 0.9538, 0.8771, 0.6965], ["B", 0.1382, 0.8254, 0.7516], ["O", 0.9087, 0.514, 0.6641], ["O", 0.659, 0.2608, 0.4493], ["O", 0.2544, 0.2706, 0.3878], ["Al", 0.8081, 0.773, 0.6547], ["O", 0.104, 0.5157, 0.7405], ["O", 0.8966, 0.6101, 0.5753], ["O", 0.6451, 0.0591, 0.5968], ["B", 0.2167, 0.4831, 0.7312], ["O", 0.4316, 0.1282, 0.8058], ["O", 0.2263, 0.6712, 0.2304], ["O", 0.316, 0.8373, 0.2935], ["B", 0.7354, 0.3978, 0.7669], ["B", 0.3378, 0.094, 0.5475], ["O", 0.7533, 0.0788, 0.7318], ["O", 0.2181, 0.6159, 0.6572], ["B", 0.3736, 0.0706, 0.762], ["O", 0.4181, 0.2166, 0.5693], ["B", 0.1173, 0.2325, 0.395], ["O", 0.0911, 0.0152, 0.3187], ["B", 0.0627, 0.7767, 0.4896], ["B", 0.2717, 0.8534, 0.5833], ["O", 0.9673, 0.3293, 0.7949], ["O", 0.3229, 0.1213, 0.2894], ["B", 0.6857, 0.5966, 0.7645], ["O", 0.3489, 0.5751, 0.7444], ["B", 0.3875, 0.1038, 0.3949], ["B", 0.3046, 0.1333, 0.2445], ["O", 0.6558, 0.3428, 0.5985], ["O", 0.2517, 0.0351, 0.665], ["O", 0.4343, 0.8776, 0.3665], ["B", 0.86, 0.2268, 0.8237], ["B", 0.2285, 0.0541, 0.3263], ["O", 0.1798, 0.3544, 0.7142], ["O", 0.8534, 0.5253, 0.3266], ["O", 0.7067, 0.8488, 0.6583], ["O", 0.878, 0.4682, 0.7585], ["O", 0.4009, 0.7237, 0.4483], ["O", 0.8832, 0.7043, 0.2727], ["O", 0.7823, 0.8059, 0.5427], ["O", 0.815, 0.4511, 0.901], ["O", 0.2933, 0.1498, 0.2023], ["O", 0.1641, 0.8782, 0.4629], ["B", 0.9122, 0.5745, 0.8795], ["B", 0.0666, 0.5582, 0.4643], ["B", 0.752, 0.9355, 0.3621], ["B", 0.3188, 0.8035, 0.2467], ["O", 0.2444, 0.9524, 0.7645], ["O", 0.2713, 0.0274, 0.3671], ["O", 0.3661, 0.0914, 0.4427], ["O", 0.1464, 0.5026, 0.2925], ["O", 0.0524, 0.7483, 0.7881], ["O", 0.0444, 0.649, 0.8963], ["B", 0.2731, 0.5373, 0.314], ["O", 0.8196, 0.7006, 0.7723], ["B", 0.5864, 0.7979, 0.6324], ["B", 0.8764, 0.8202, 0.5094], ["B", 0.3355, 0.7137, 0.6355], ["O", 0.711, 0.1879, 0.6674], ["B", 0.3372, 0.4037, 0.3691], ["B", 0.9612, 0.9951, 0.716], ["O", 0.1353, 0.8054, 0.6012], ["B", 0.2556, 0.017, 0.4716], ["B", 0.99, 0.0113, 0.3476], ["B", 0.9777, 0.431, 0.7661], ["B", 0.6094, 0.111, 0.6345], ["B", 0.5517, 0.496, 0.6555], ["Al", 0.7976, 0.4973, 0.6195], ["O", 0.8669, 0.2816, 0.3774], ["H", 0.8177, 0.8799, 0.2496], ["H", 0.4134, 0.874, 0.1865], ["H", 0.9845, 0.305, 0.2992], ["H", 0.1174, 0.9292, 0.2032], ["H", 0.3091, 0.9783, 0.8553], ["H", 0.5849, 0.9321, 0.8748], ["H", 0.2548, 0.675, 0.9059], ["H", 0.1064, 0.7402, 0.8816]]}, "structure_after_r2scan": {"lattice_angstrom": [[11.0, 0.0, 0.0], [-5.5, 9.526, 0.0], [0.0, 0.0, 28.252]], "sites_fractional": [["Mo", 0.0504, 0.6096, 0.0557], ["S", 0.7172, 0.2758, 0.0005], ["S", 0.7174, 0.2756, 0.1109], ["Mo", 0.2178, 0.9436, 0.0554], ["S", 0.8834, 0.6098, 0.001], ["S", 0.884, 0.6098, 0.1114], ["Mo", 0.0513, 0.1101, 0.0555], ["S", 0.7178, 0.776, 0.0002], ["S", 0.7172, 0.7767, 0.1108], ["Mo", 0.2174, 0.4433, 0.0553], ["S", 0.8847, 0.11, 0.0001], ["S", 0.8845, 0.1098, 0.1107], ["Mo", 0.3851, 0.7765, 0.0554], ["S", 0.0506, 0.4438, 0.0], ["S", 0.0509, 0.4429, 0.1108], ["Mo", 0.3841, 0.2766, 0.0554], ["S", 0.0507, 0.9428, 0.0003], ["S", 0.0515, 0.9438, 0.1109], ["Mo", 0.5511, 0.6096, 0.0556], ["S", 0.2176, 0.2766, 0.0], ["S", 0.2176, 0.2776, 0.1105], ["Mo", 0.7179, 0.9432, 0.0553], ["S", 0.3849, 0.6094, 0.0004], ["S", 0.3842, 0.6096, 0.1108], ["Mo", 0.5509, 0.1092, 0.0553], ["S", 0.2179, 0.7763, 0.0005], ["S", 0.2181, 0.7769, 0.1105], ["Mo", 0.7174, 0.4428, 0.0559], ["S", 0.3844, 0.11, 0.0], ["S", 0.3851, 0.1103, 0.1103], ["Mo", 0.8843, 0.7766, 0.0559], ["S", 0.5515, 0.4432, 0.0003], ["S", 0.5503, 0.4427, 0.111], ["Mo", 0.8844, 0.2764, 0.0555], ["S", 0.5512, 0.9429, 0.9999], ["S", 0.5518, 0.9431, 0.1106], ["O", 0.3259, 0.9666, 0.5556], ["B", 0.3627, 0.6254, 0.4651], ["B", 0.533, 0.314, 0.5982], ["O", 0.8542, 0.8359, 0.219], ["O", 0.6532, 0.6495, 0.4599], ["B", 0.8968, 0.2245, 0.3496], ["O", 0.6508, 0.0403, 0.45], ["O", 0.3574, 0.7975, 0.5952], ["O", 0.0779, 0.1585, 0.3883], ["O", 0.5809, 0.6068, 0.7628], ["O", 0.0301, 0.8385, 0.531], ["O", 0.5192, 0.9334, 0.8534], ["B", 0.3902, 0.0778, 0.678], ["B", 0.672, 0.319, 0.4125], ["B", 0.7539, 0.3172, 0.8788], ["B", 0.6555, 0.1457, 0.4742], ["O", 0.33, 0.1212, 0.4987], ["O", 0.3738, 0.7266, 0.8967], ["B", 0.8051, 0.1631, 0.699], ["B", 0.8285, 0.0402, 0.7716], ["O", 0.8733, 0.5784, 0.8379], ["O", 0.7124, 0.5876, 0.6504], ["B", 0.1623, 0.621, 0.2667], ["O", 0.8894, 0.9605, 0.7632], ["O", 0.9468, 0.2537, 0.6903], ["B", 0.4382, 0.8555, 0.3251], ["O", 0.4044, 0.5271, 0.4664], ["B", 0.9186, 0.6641, 0.7996], ["B", 0.527, 0.5722, 0.4409], ["O", 0.0444, 0.1056, 0.7028], ["O", 0.5705, 0.2345, 0.3798], ["O", 0.0388, 0.5096, 0.4362], ["O", 0.9643, 0.8352, 0.6165], ["O", 0.2839, 0.8714, 0.8706], ["O", 0.3893, 0.9568, 0.2111], ["O", 0.9171, 0.8671, 0.4638], ["O", 0.4432, 0.1201, 0.7236], ["Al", 0.0886, 0.5981, 0.6819], ["O", 0.477, 0.0745, 0.644], ["O", 0.2392, 0.5955, 0.4878], ["B", 0.8249, 0.5634, 0.3723], ["B", 0.0399, 0.4077, 0.4088], ["O", 0.6118, 0.7844, 0.5846], ["O", 0.1339, 0.7706, 0.7052], ["O", 0.0727, 0.6676, 0.497], ["B", 0.6712, 0.0631, 0.5534], ["B", 0.7183, 0.8673, 0.5535], ["B", 0.997, 0.7601, 0.5799], ["O", 0.9678, 0.2587, 0.3082], ["Al", 0.5665, 0.8962, 0.4146], ["O", 0.8296, 0.0889, 0.8163], ["B", 0.4754, 0.5673, 0.7305], ["O", 0.4824, 0.7632, 0.6547], ["B", 0.9362, 0.7931, 0.2415], ["O", 0.7334, 0.989, 0.537], ["B", 0.3923, 0.8437, 0.874], ["B", 0.5734, 0.1998, 0.8202], ["O", 0.6368, 0.1371, 0.524], ["O", 0.793, 0.0872, 0.3574], ["O", 0.1607, 0.3995, 0.4054], ["O", 0.0773, 0.8626, 0.2331], ["O", 0.8498, 0.6936, 0.3812], ["O", 0.6143, 0.2454, 0.8653], ["O", 0.917, 0.9617, 0.3472], ["B", 0.9293, 0.6039, 0.2914], ["O", 0.8453, 0.2739, 0.864], ["O", 0.0266, 0.5872, 0.2656], ["Al", 0.1074, 0.8798, 0.6586], ["O", 0.5195, 0.5517, 0.3916], ["O", 0.4902, 0.387, 0.6281], ["Al", 0.786, 0.7626, 0.422], ["O", 0.6531, 0.4365, 0.7599], ["O", 0.4408, 0.7304, 0.318], ["B", 0.0568, 0.2345, 0.7017], ["O", 0.7508, 0.4575, 0.4037], ["O", 0.7155, 0.8695, 0.3954], ["O", 0.6798, 0.2481, 0.7861], ["O", 0.3677, 0.4893, 0.3236], ["O", 0.4885, 0.5304, 0.6861], ["O", 0.9597, 0.8646, 0.7001], ["B", 0.1441, 0.8175, 0.7522], ["O", 0.9268, 0.5179, 0.6596], ["O", 0.6859, 0.2732, 0.4561], ["O", 0.3197, 0.326, 0.3832], ["Al", 0.8211, 0.7757, 0.6554], ["O", 0.1083, 0.5067, 0.7366], ["O", 0.9023, 0.6232, 0.5743], ["O", 0.6578, 0.0654, 0.6018], ["B", 0.2219, 0.4751, 0.7291], ["O", 0.4356, 0.1166, 0.8081], ["O", 0.2568, 0.7185, 0.2358], ["O", 0.3859, 0.9049, 0.291], ["B", 0.7352, 0.3763, 0.7656], ["B", 0.3648, 0.1028, 0.5432], ["O", 0.766, 0.0712, 0.7356], ["O", 0.2376, 0.6196, 0.6554], ["B", 0.3755, 0.0623, 0.7645], ["O", 0.4267, 0.2119, 0.5731], ["B", 0.1856, 0.2935, 0.3925], ["O", 0.148, 0.0816, 0.318], ["B", 0.1013, 0.7998, 0.4947], ["B", 0.2785, 0.8559, 0.5846], ["O", 0.9772, 0.3238, 0.7924], ["O", 0.3661, 0.1698, 0.2803], ["B", 0.6849, 0.5737, 0.766], ["O", 0.353, 0.5663, 0.7437], ["B", 0.4427, 0.1209, 0.3888], ["B", 0.3092, 0.1607, 0.2388], ["O", 0.6681, 0.3454, 0.5993], ["O", 0.2564, 0.0367, 0.6673], ["O", 0.4923, 0.9272, 0.3649], ["B", 0.8756, 0.2272, 0.8242], ["B", 0.2839, 0.1114, 0.3207], ["O", 0.1858, 0.3467, 0.7121], ["O", 0.882, 0.5341, 0.333], ["O", 0.7253, 0.8574, 0.6591], ["O", 0.875, 0.4452, 0.7524], ["O", 0.4393, 0.7484, 0.4427], ["O", 0.8765, 0.6827, 0.273], ["O", 0.8135, 0.8273, 0.5424], ["O", 0.8102, 0.4382, 0.9043], ["O", 0.2521, 0.1508, 0.2008], ["O", 0.1904, 0.8929, 0.463], ["B", 0.9127, 0.5579, 0.8826], ["B", 0.1218, 0.5914, 0.4722], ["B", 0.8093, 0.9754, 0.3658], ["B", 0.3422, 0.858, 0.2457], ["O", 0.2435, 0.9463, 0.7667], ["O", 0.3303, 0.0774, 0.3592], ["O", 0.4103, 0.0585, 0.4325], ["O", 0.2053, 0.5516, 0.2972], ["O", 0.0554, 0.7321, 0.7863], ["O", 0.0368, 0.6421, 0.9032], ["B", 0.3411, 0.5947, 0.3122], ["O", 0.8186, 0.6769, 0.7748], ["B", 0.607, 0.8082, 0.6319], ["B", 0.9119, 0.8486, 0.5097], ["B", 0.3542, 0.7217, 0.6344], ["O", 0.7077, 0.1786, 0.6754], ["B", 0.4071, 0.4604, 0.3662], ["B", 0.9619, 0.977, 0.7224], ["O", 0.1433, 0.7983, 0.6046], ["B", 0.3067, 0.0237, 0.4641], ["B", 0.0521, 0.0674, 0.351], ["B", 0.9811, 0.419, 0.7619], ["B", 0.615, 0.1111, 0.6393], ["B", 0.5649, 0.5009, 0.6551], ["Al", 0.8102, 0.5028, 0.6174], ["O", 0.9209, 0.3187, 0.3853], ["H", 0.7589, 0.7867, 0.23], ["H", 0.3411, 0.9179, 0.1817], ["H", 0.0376, 0.3572, 0.3047], ["H", 0.1067, 0.9449, 0.2133], ["H", 0.3111, 0.9592, 0.8548], ["H", 0.5894, 0.9083, 0.8607], ["H", 0.2842, 0.6738, 0.9122], ["H", 0.1036, 0.7284, 0.8869]]}, "definitions": "The barrier for holes is the channel's valence edge less the insulator's, and that for electrons is the insulator's conduction edge less the channel's. By our own rule, the glass's valence edge passes over one filled level for every 20 anions, which in oxides usually puts it 0.2 to 0.7 eV under the highest, and with nitrogen can put it further. Its conduction edge passes over up to as many empty levels that are spread over fewer than ten atoms.", "run_times": ["r²SCAN and HSE06 on the channel in our DFT code, 2 runs (3 to 12 atoms): 8 to 30 s each on 16 vCPUs (AMD EPYC, Intel Xeon).", "melt, quench and vibrations of the glass with PET-MAD, 6 runs (130 atoms): 1,109 to 1,446 s each on 4 vCPUs (Intel Xeon).", "r²SCAN relaxation of the glass in our DFT code, 6 runs (130 atoms): 233 to 2,054 s each on 16 vCPUs (AMD EPYC, Intel Xeon).", "levels of the glass in our DFT code, once with HSE06 and twice with dielectric-dependent PBE0, 6 runs (130 atoms): 219 to 491 s each on 16 vCPUs (AMD EPYC, Intel Xeon).", "melt and quench of the film with PET-MAD, 16 runs (157 atoms): 1,131 to 3,409 s each on 4 vCPUs (AMD EPYC, Intel Xeon).", "relaxation of the sheet on the film with PET-MAD and D3, 16 runs (193 atoms): 556 to 1,298 s each on 4 vCPUs (AMD EPYC).", "r²SCAN+rVV10 relaxation of the stack in our DFT code, 16 runs (193 atoms): 62 to 158 s each on 16 vCPUs (AMD EPYC, Intel Xeon)."]}